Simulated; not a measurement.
{"material": "amorphous Si₉₃O₇ at 2.329 g/cm³", "nominal_atomic_percent": {"O": 7.0, "Si": 93.0}, "how_its_cells_were_made": "Learned potentials (NEPs) cooled 6 melts of about 100 atoms (starting temperature 2000 to 2200 K) at 3.4 to 60 K/ps, at the stated density. Of several coolings of each, the amorphous one of lowest energy was annealed by the learned potential PET-MAD. The amorphous ones were 6 from NEP89. VASP, in r²SCAN+rVV10 without spin, then relaxed each glass's atoms at 0 K. Springs hindered gas molecules from forming while it was hot. The density is an input. So fast a quench leaves far more dangling bonds than a real film has, and the composition may really crystallise or unmix.", "cells": 6, "density": {"method": "It's an input.", "g_per_cm3": 2.33}, "pressure": {"method": "The static pressure at that density, in r²SCAN+rVV10 by our DFT code.", "known_error": "It was within 1.5 GPa of VASP's in 19 films. It depends on the quench, and isn't a prediction of a deposited film's stress.", "gpa": 0.8}, "thermal_conductivity": {"method": "Calculated by the harmonic theory of Allen and Feldman, in r²SCAN+rVV10 without spin, by our plane-wave PAW DFT code. That relaxed each cell's atoms again at its volume, to 0.003 eV/Å, and found its force constants by perturbation theory, at 500 eV and the k-point (¼, ¼, ¼). They were interpolated to 4×4×4 wavevectors, with the long-ranged forces of the Born charges. Those forces are left out in cells 1, 2, 3 and 4, where the filled and empty levels at that k-point, which may be a defect's, lie within 0.5 eV, and the levels there are smeared by 0.05 eV. A mode's diffusivity sums its couplings to the others by the heat flux, and we gave that sum's delta function a Gaussian's standard deviation of 1.1 meV, which is four spacings of the lower half of the modes. The modes have Bose–Einstein statistics, and the structure is frozen at every temperature. Anharmonicity, the long free paths of sound waves, any electrons' heat and a film's interfaces are left out.", "known_error": "It failed its check, and can read far too low. For 17 films of silicon nitride, silicon and carbon at room temperature, it gave a median 0.7 of the measured value, and 0.4 to 1.0 for eight in ten. It told them apart no better than one constant does. Hydrogenated silicon came out at a third of the measured value, and a bulk diamond-like carbon at under a tenth. Three carbon films read 0.8 to 1.5 at room temperature, and 0.4 to 0.9 at 100 K.", "numerical_tests": "In tests on ten networks' cells, more k-points moved the value at 300 K by 1% or less, and the Born charges' forces by up to 3%. Twice the atoms raised silicon's by 11%. VASP's force constants, with our own sum, agreed within about 1% in one cell.", "cautions": ["Some of these results are doubtful; see the notes after them."], "at_300_k_w_per_m_k": 0.748, "its_standard_error_over_the_cells": 0.02, "by_cell_at_300_k_w_per_m_k": {"1": 0.769, "2": 0.715, "3": 0.77, "4": 0.771, "5": 0.774, "6": 0.687}, "thermal_diffusivity_at_300_k_mm2_per_s": 0.443, "by_temperature_w_per_m_k": {"100 K": 0.45, "150 K": 0.591, "200 K": 0.671, "250 K": 0.718, "300 K": 0.748, "400 K": 0.78, "500 K": 0.796, "600 K": 0.806}, "notes_on_the_results": {"cautions": ["In cells 1, 3 and 4, halving or doubling the Gaussian changes the value at 300 K by 10 to 13%.", "In cells 1, 2, 3, 4 and 5, halving or doubling the Gaussian changes the value at 100 K by 13 to 19%."]}}, "minimum_thermal_conductivity": {"method": "Cahill and Pohl's formula, for comparison, with the speeds of sound from Voigt's averages of VASP's r²SCAN+rVV10 elastic constants. For those a learned potential proposed how the ions follow a strain.", "known_error": "For 17 films, the value at 300 K was a median 0.75 of the measured one, and 0.55 to 1.5 for eight in ten. It told them apart no better than one constant does.", "longitudinal_and_transverse_speeds_km_per_s": [7.6, 4.43], "at_300_k_w_per_m_k": 1.0, "at_high_temperature_w_per_m_k": 1.3}, "thermodynamics": {"method": "Our harmonic sums over the same r²SCAN+rVV10 modes of our DFT code, at constant volume.", "known_error": "They weren't checked against measurements. They leave out anharmonicity, expansion, the glass transition and the configurational entropy.", "heat_capacity_j_per_g_k": {"100 K": 0.297, "150 K": 0.461, "200 K": 0.583, "250 K": 0.667, "300 K": 0.725, "400 K": 0.795, "500 K": 0.834, "600 K": 0.857}, "vibrational_entropy_at_300_k_j_per_k_and_mole_of_atoms": 20.2, "zero_point_energy_mev_per_atom": 62.4}, "vibrations": {"method": "Our sums over the same harmonic r²SCAN+rVV10 modes and Allen–Feldman diffusivities of our DFT code, with the cells pooled. A participation ratio is 1 where all atoms share a mode's energy equally.", "known_error": "They weren't checked against measurements. In four cells of various glasses, VASP's wavenumbers agreed within about 5 cm⁻¹ (root mean square). So small a cell describes the lowest band poorly, and overstates a localised mode's participation ratio.", "columns": ["per cent of the modes", "their mean diffusivity in mm²/s", "per cent of the conductivity at 300 K", "their mean participation ratio at Γ", "per cent of the infrared intensity at Γ, by the Born charges of cells 5 and 6"], "by_wavenumber_per_cm": {"0 to 100": [4.9, 1.364, 18.7, 0.47, 1.6], "100 to 200": [27.7, 0.574, 43.4, 0.57, 4.8], "200 to 300": [11.6, 0.634, 18.7, 0.48, 5.4], "300 to 400": [17.1, 0.323, 12.6, 0.46, 8.0], "400 to 500": [25.4, 0.12, 6.0, 0.36, 12.1], "500 to 600": [9.1, 0.036, 0.6, 0.15, 6.2], "600 to 700": [0.7, 0.008, 0.0, 0.05, 2.0], "700 to 800": [1.2, 0.003, 0.0, 0.06, 4.9], "800 to 900": [0.2, 0.0, 0.0, 0.04, 0.5], "900 to 1000": [1.0, 0.005, 0.0, 0.03, 18.0], "1000 to 1100": [1.0, 0.003, 0.0, 0.03, 24.2], "1100 to 1200": [0.3, 0.015, 0.0, 0.03, 12.3]}}, "run_times": ["r²SCAN+rVV10 relaxation, perturbation theory and Allen–Feldman sums in our DFT code, 4 runs (100 atoms): 989 to 1,667 s each on 16 vCPUs (AMD EPYC).", "r²SCAN+rVV10 relaxation, perturbation theory with a field and Allen–Feldman sums in our DFT code, 2 runs (100 atoms): 1,754 to 1,844 s each on 16 vCPUs (AMD EPYC)."]}